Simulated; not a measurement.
{"material": "amorphous SiO₂/largely crystalline HfO₂ with an oxide layer of 75% Be and 25% Tb", "family": "dipole layers between amorphous silica and largely crystalline hafnia", "design": {"dopant": "Be", "codopant": "Tb", "share": 25}, "added_cations_1e14_per_cm2": {"Be": 5.44, "Tb": 1.81}, "method": "Learned potentials made this structure. NEP89 quenched the two films, and PET-MAD relaxed them, and then, with every mass set to 25 u, melted the middle of the stack at 5000 K, held it at 3200 K for 4.5 ps, cooled it to 1400 K in 9 ps and then to 100 K, and relaxed it. r²SCAN in our DFT code at 500 eV (PAW, Γ point, dipole correction) then relaxed it for up to 12 steps, towards 0.12 eV/Å. Atoms tagged 0 stayed where the potentials put them, and those tagged 2 moved as one body. The undoped stacks' and crystalline oxides' values were calculated beforehand in our DFT code, with the same PAW files. A threshold shift is the vacuum step of a blank, which is the same stack with a layer of HfO₂, less this stack's. The learned potential is poor for open 4f shells, so it melted Y in place of Tb, and only the DFT relaxation tells the two apart. There Tb is trivalent, with its 4f electrons held in the core, so their levels are left out of the gap.", "check_against_measurements": "This method missed its check: for six elements, differences between mean shifts were 0.32 V off, where 0.25 was allowed and predicting no change gives 0.44. That supports a large change's direction, and not its size. The other quantities are unchecked. No measured shift was compared for Be. No measured shift was compared for Tb.", "limits": "There is no silicon channel, gate metal or fixed charge, and the layer was put at the interface by hand. The potentials have no explicit long-range electrostatics. PET-MAD's energies favour large dipoles more than r²SCAN's do, so it probably exaggerates differences between layers. The slab's free faces can set its gap. The melt's height is fixed by an assumed volume for each oxide, which the added thickness mostly repeats.", "note": "This is one small glass. Its step scatters from glass to glass by 0.6 to 1.2 V, depending on the layer, so only the mean of many is a prediction. A state's shares are as our DFT code divides it among the atoms, and another division would give other shares.", "caution": "Some of these results are doubtful; see the notes after them.", "zero_of_the_shifts": "The blank only adds HfO₂ to HfO₂, which should shift nothing, yet its vacuum step lies 0.26 ± 0.05 V from that of the stack with no layer, for an unknown cause. So the zero of these shifts is unsure by about that much, and those from the blank were mostly more negative than the measured ones. This layer's mean shift is negative from the blank and positive from the stack with no layer, so the calculation doesn't show which way it moves a threshold.", "threshold_shift_of_all_cells_V": {"mean": -0.131, "standard_error": 0.073, "cells": 128, "mean_from_the_stack_with_no_layer": 0.133}, "r2SCAN": {"vacuum_step_hafnia_less_silica_eV": -1.98, "slab_gap_eV": 3.831, "highest_filled_state_shares": {"O": 0.93, "Si": 0.0, "Hf": 0.04, "Be": 0.02, "Tb": 0.0}, "lowest_empty_state_shares": {"O": 0.4, "Si": 0.0, "Hf": 0.6, "Be": 0.0, "Tb": 0.0}, "threshold_shift_V": 0.479, "largest_force_left_eV_per_angstrom": 0.113, "dopants": {"Be": {"effective_coordination_number": 3.23, "oxygen_bond_angstrom": 1.581, "share_of_its_oxygens_on_Si": 0.44, "share_of_its_oxygens_on_Hf": 0.56}, "Tb": {"effective_coordination_number": 4.93, "oxygen_bond_angstrom": 2.26, "share_of_its_oxygens_on_Si": 0.5, "share_of_its_oxygens_on_Hf": 0.5}}, "Si_O_Si_bridges": 42, "oxygens_on_one_Si": 12, "O_O_bonds": 0}, "structure_from_the_learned_potentials": {"cell_angstrom": [10.5, 10.5, 28.0], "elements": "O Si O O O O Si O O O Si O O O Si O O Si O Si O Si O O O Si O Si Si O Si Si O O O O Si O O O O O Si O O O O O Si Si Si Si O O O O O O O O Si O O Si Si Si O O Si O Si O O Hf O Hf Hf Hf Hf O Hf O Hf Hf O O Hf O Hf O Hf O Hf O O Hf O O O Hf O Hf O O O O O O O O O O Hf O O O O O O O O O O O Hf Hf Hf O Hf O O Hf O O O O Hf O Hf O Hf O O O O O Be Tb O Be O Be Be O Be O O O Tb Be O", "tags": "01010000100110100100010101110100001000111101111011010101101111101001001111221122122112121211222211111221222112212122211112221221111212111222212111111111111111111", "positions_angstrom": [[2.121, 7.28, 5.191], [6.605, 8.916, 9.882], [10.264, 1.556, 7.926], [7.371, 5.994, 15.406], [2.691, 8.242, 7.681], [8.355, 8.876, 6.746], [4.831, 10.38, 6.075], [0.05, 10.174, 5.966], [7.533, 0.75, 15.419], [6.27, 8.581, 8.314], [0.687, 0.964, 6.703], [0.718, 9.432, 11.126], [1.466, 2.693, 9.875], [10.127, 7.461, 5.563], [0.334, 10.316, 12.409], [0.096, 8.623, 7.978], [5.405, 4.219, 6.341], [5.351, 4.447, 9.778], [1.073, 3.748, 7.531], [0.381, 2.865, 8.686], [3.674, 9.359, 5.497], [8.19, 3.354, 10.093], [3.021, 3.514, 5.668], [7.864, 9.872, 10.289], [0.8, 4.905, 5.208], [6.203, 4.9, 15.2], [7.015, 6.197, 12.884], [3.931, 10.145, 11.006], [0.868, 6.426, 5.775], [6.444, 3.968, 13.838], [1.425, 3.586, 5.956], [3.498, 0.993, 8.298], [4.831, 1.484, 5.601], [4.603, 10.494, 7.668], [5.348, 9.748, 10.436], [6.742, 6.724, 6.584], [9.913, 8.779, 6.516], [4.023, 2.496, 7.9], [3.285, 0.637, 9.861], [10.422, 5.047, 13.535], [6.843, 1.053, 12.294], [6.71, 3.58, 9.387], [6.857, 8.356, 6.828], [3.763, 4.033, 9.837], [1.352, 0.943, 12.917], [9.557, 3.726, 9.253], [5.561, 4.769, 11.355], [1.055, 6.288, 7.394], [1.232, 5.489, 12.734], [6.811, 4.703, 12.403], [1.317, 7.613, 8.284], [7.429, 7.637, 12.316], [0.813, 2.128, 5.553], [9.352, 0.484, 12.314], [2.126, 0.716, 7.445], [1.175, 7.167, 12.446], [3.035, 2.947, 12.079], [6.137, 9.443, 5.832], [8.426, 1.787, 10.275], [1.449, 7.261, 9.833], [1.677, 8.125, 11.153], [8.068, 4.09, 11.553], [1.594, 4.899, 11.274], [5.452, 5.758, 6.955], [8.008, 0.642, 11.311], [3.242, 7.932, 6.163], [4.287, 6.706, 6.348], [3.159, 8.709, 11.242], [4.372, 2.923, 6.357], [5.309, 5.519, 8.561], [2.492, 3.639, 10.729], [6.755, 8.804, 13.192], [5.993, 6.726, 17.747], [7.838, 6.101, 17.307], [2.579, 3.391, 20.787], [4.329, 4.805, 21.273], [3.036, 6.375, 15.744], [9.605, 3.622, 18.674], [4.329, 10.052, 21.287], [6.084, 5.917, 20.993], [6.227, 8.344, 18.746], [9.578, 3.388, 20.791], [0.829, 4.803, 21.273], [2.466, 8.199, 18.73], [6.41, 4.082, 16.658], [2.579, 0.665, 20.991], [9.514, 8.693, 18.597], [4.328, 8.679, 22.759], [1.121, 0.563, 17.509], [7.825, 3.43, 22.746], [4.352, 0.199, 17.393], [7.788, 4.719, 19.07], [9.58, 2.137, 22.375], [2.578, 8.639, 20.803], [4.326, 3.433, 22.744], [0.83, 10.051, 21.287], [0.172, 2.405, 15.041], [0.923, 6.404, 15.737], [5.723, 1.599, 17.926], [0.401, 4.407, 15.434], [4.154, 0.012, 15.467], [7.831, 4.803, 21.277], [0.829, 6.237, 22.804], [7.823, 9.923, 19.13], [4.33, 0.994, 22.804], [6.076, 3.393, 20.789], [6.077, 8.64, 20.804], [0.858, 4.642, 19.203], [8.108, 2.296, 18.359], [0.83, 0.993, 22.805], [0.832, 3.432, 22.744], [2.999, 8.148, 15.038], [2.58, 7.384, 22.382], [4.314, 4.197, 18.997], [7.835, 6.237, 22.807], [9.579, 0.66, 20.996], [6.081, 0.666, 20.993], [0.648, 7.451, 18.288], [9.198, 7.603, 16.824], [6.146, 9.612, 17.187], [0.812, 9.865, 19.159], [9.58, 5.915, 20.989], [9.577, 8.637, 20.802], [4.329, 6.238, 22.803], [6.159, 3.471, 18.518], [7.828, 10.051, 21.289], [6.08, 2.141, 22.374], [9.592, 10.408, 17.134], [2.432, 3.57, 18.42], [1.429, 0.27, 15.517], [2.407, 5.022, 13.807], [2.58, 2.142, 22.373], [4.344, 9.426, 19.119], [2.578, 5.917, 20.988], [2.111, 4.25, 16.588], [2.573, 9.535, 17.257], [7.55, 0.625, 17.413], [7.83, 0.992, 22.809], [9.581, 7.383, 22.382], [0.83, 8.678, 22.759], [6.081, 7.386, 22.384], [3.243, 6.793, 17.702], [7.825, 8.677, 22.76], [8.04, 7.405, 19.024], [0.535, 2.343, 18.163], [2.921, 1.604, 17.944], [2.784, 9.611, 15.476], [9.573, 0.47, 14.841], [2.893, 2.293, 14.323], [1.549, 1.607, 14.627], [3.966, 0.403, 12.431], [3.006, 3.579, 13.543], [0.144, 7.04, 16.844], [6.843, 7.586, 10.757], [2.898, 1.516, 12.862], [9.521, 4.672, 16.92], [0.09, 9.284, 13.673], [9.028, 7.67, 12.309], [5.82, 0.041, 13.867], [10.237, 7.908, 13.067], [4.701, 5.448, 15.182]]}, "structure_after_r2SCAN": {"cell_angstrom": [10.5, 10.5, 28.0], "elements": "O Si O O O O Si O O O Si O O O Si O O Si O Si O Si O O O Si O Si Si O Si Si O O O O Si O O O O O Si O O O O O Si Si Si Si O O O O O O O O Si O O Si Si Si O O Si O Si O O Hf O Hf Hf Hf Hf O Hf O Hf Hf O O Hf O Hf O Hf O Hf O O Hf O O O Hf O Hf O O O O O O O O O O Hf O O O O O O O O O O O Hf Hf Hf O Hf O O Hf O O O O Hf O Hf O Hf O O O O O Be Tb O Be O Be Be O Be O O O Tb Be O", "tags": "01010000100110100100010101110100001000111101111011010101101111101001001111221122122112121211222211111221222112212122211112221221111212111222212111111111111111111", "positions_angstrom": [[2.121, 7.28, 5.191], [6.649, 8.886, 9.869], [10.264, 1.556, 7.926], [7.391, 5.96, 15.338], [2.691, 8.242, 7.681], [8.355, 8.876, 6.746], [4.831, 10.38, 6.075], [0.05, 10.174, 5.966], [7.553, 0.681, 15.358], [6.27, 8.581, 8.314], [0.687, 0.964, 6.703], [0.782, 9.369, 11.065], [1.48, 2.647, 9.855], [10.127, 7.461, 5.563], [0.382, 10.267, 12.327], [0.096, 8.623, 7.978], [5.405, 4.219, 6.341], [5.364, 4.421, 9.751], [1.073, 3.748, 7.531], [0.381, 2.865, 8.686], [3.674, 9.359, 5.497], [8.201, 3.337, 10.04], [3.021, 3.514, 5.668], [7.923, 9.831, 10.242], [0.8, 4.905, 5.208], [6.261, 4.827, 15.133], [7.01, 6.15, 12.831], [3.972, 10.101, 10.981], [0.868, 6.426, 5.775], [6.546, 3.891, 13.792], [1.425, 3.586, 5.956], [3.498, 0.993, 8.298], [4.831, 1.484, 5.601], [4.603, 10.494, 7.668], [5.412, 9.717, 10.465], [6.742, 6.724, 6.584], [9.913, 8.779, 6.516], [4.023, 2.496, 7.9], [3.312, 0.602, 9.859], [10.451, 4.966, 13.476], [6.913, 1.029, 12.241], [6.723, 3.568, 9.337], [6.857, 8.356, 6.828], [3.78, 4.007, 9.811], [1.402, 0.875, 12.864], [9.577, 3.738, 9.244], [5.577, 4.696, 11.335], [1.055, 6.288, 7.394], [1.259, 5.43, 12.686], [6.844, 4.647, 12.359], [1.317, 7.613, 8.284], [7.507, 7.56, 12.256], [0.813, 2.128, 5.553], [9.425, 0.473, 12.202], [2.126, 0.716, 7.445], [1.232, 7.111, 12.423], [3.065, 2.888, 12.038], [6.137, 9.443, 5.832], [8.426, 1.766, 10.185], [1.481, 7.206, 9.816], [1.742, 8.064, 11.126], [8.098, 4.051, 11.507], [1.631, 4.853, 11.234], [5.452, 5.758, 6.955], [8.06, 0.619, 11.236], [3.242, 7.932, 6.163], [4.287, 6.706, 6.348], [3.221, 8.65, 11.211], [4.372, 2.923, 6.357], [5.309, 5.519, 8.561], [2.516, 3.589, 10.694], [6.906, 8.765, 13.136], [6.035, 6.587, 17.699], [7.893, 5.984, 17.23], [2.636, 3.243, 20.696], [4.386, 4.657, 21.182], [3.09, 6.293, 15.641], [9.66, 3.502, 18.585], [4.386, 9.904, 21.196], [6.14, 5.769, 20.902], [6.266, 8.224, 18.651], [9.635, 3.239, 20.7], [0.886, 4.655, 21.182], [2.51, 8.093, 18.633], [6.512, 4.015, 16.587], [2.636, 0.517, 20.9], [9.565, 8.582, 18.489], [4.385, 8.53, 22.667], [1.162, 0.448, 17.409], [7.882, 3.282, 22.655], [4.399, 0.09, 17.313], [7.85, 4.606, 18.995], [9.637, 1.988, 22.284], [2.635, 8.491, 20.712], [4.382, 3.285, 22.653], [0.887, 9.903, 21.196], [0.235, 2.322, 14.976], [0.987, 6.306, 15.673], [5.764, 1.513, 17.797], [0.458, 4.316, 15.36], [4.195, -0.086, 15.398], [7.888, 4.655, 21.185], [0.886, 6.089, 22.713], [7.877, 9.804, 19.046], [4.387, 0.846, 22.712], [6.133, 3.245, 20.698], [6.134, 8.492, 20.712], [0.912, 4.509, 19.116], [8.145, 2.186, 18.296], [0.887, 0.845, 22.714], [0.889, 3.284, 22.653], [3.046, 8.057, 14.928], [2.636, 7.236, 22.291], [4.365, 4.064, 18.911], [7.892, 6.089, 22.716], [9.636, 0.512, 20.904], [6.138, 0.517, 20.902], [0.698, 7.325, 18.222], [9.27, 7.495, 16.737], [6.196, 9.503, 17.106], [0.865, 9.747, 19.062], [9.637, 5.767, 20.898], [9.634, 8.488, 20.711], [4.386, 6.09, 22.711], [6.218, 3.361, 18.431], [7.885, 9.902, 21.198], [6.136, 1.993, 22.283], [9.63, 10.312, 17.037], [2.483, 3.443, 18.324], [1.474, 0.171, 15.433], [2.427, 4.945, 13.764], [2.637, 1.994, 22.281], [4.389, 9.308, 19.035], [2.635, 5.769, 20.897], [2.169, 4.142, 16.511], [2.616, 9.42, 17.156], [7.592, 0.519, 17.341], [7.886, 0.844, 22.717], [9.638, 7.235, 22.291], [0.886, 8.53, 22.667], [6.138, 7.238, 22.293], [3.306, 6.711, 17.597], [7.882, 8.529, 22.669], [8.091, 7.297, 18.916], [0.578, 2.226, 18.06], [2.958, 1.483, 17.853], [2.833, 9.512, 15.398], [9.595, 0.429, 14.733], [2.939, 2.224, 14.28], [1.602, 1.515, 14.564], [4.009, 0.353, 12.407], [3.052, 3.51, 13.501], [0.204, 6.926, 16.782], [6.908, 7.539, 10.707], [2.941, 1.456, 12.816], [9.573, 4.567, 16.841], [0.088, 9.228, 13.578], [9.104, 7.511, 12.228], [5.89, -0.024, 13.809], [10.284, 7.834, 13.0], [4.743, 5.314, 15.094]]}, "notes_on_the_results": {"known_limit": "Where our DFT code holds a lanthanide's 4f shell in the core, it uses pslibrary's PAW files with an added f projector. That projector was set by agreement with VASP, so a repeat in VASP isn't wholly independent. "}, "run_times": ["melt and quench of 2 cells with the learned potential PET-MAD, 64 runs (161 atoms): 2,638 to 6,477 s each on 4 vCPUs (AMD EPYC, Intel Xeon).", "r²SCAN relaxation in our DFT code, 128 runs (161 atoms): 132 to 972 s each on 16 vCPUs (AMD EPYC, Intel Xeon).", "HSE06 single point in our DFT code, 4 runs (161 atoms): 801 to 875 s each on 16 vCPUs (AMD EPYC, Intel Xeon)."]}